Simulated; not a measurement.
{"formula": "Rb3SiF7", "space_group": "P4/mbm", "property": "phonon spectrum", "method": {"name": "harmonic phonons by finite displacements in r²SCAN", "program": "Our DFT code for the forces and phonopy 4.13 for the interpolation, with our own scripts for the force constants and sums", "known_error": "In our tests of r²SCAN, 11 of 136 crystals with a measured structure had an imaginary mode, and in 7 crystals whose lowest mode was at 20i to 73i cm⁻¹, VASP's lay within 9 cm⁻¹ of it."}, "notes": ["The force constants are from frozen waves at 6 distinct wavevectors, on a superlattice that is at least 11 Å across.", "The LO–TO splitting is from Born charges and ε∞ found by perturbation theory in our DFT code with r²SCAN.", "The optical frequencies at Γ are without the shift of the longitudinal modes.", "The zone's boundary is listed only where a wave doubles the cell.", "The dispersion's lines are in the reciprocal axes of the conventional cell, and run from Γ up to the wave that doubles the primitive cell. A point with * is interpolated, which is least sure for the lowest branches, and can make a real mode imaginary. At ζ = 0 the longitudinal modes have their shift for that direction.", "A negative frequency is an imaginary one.", "The remaining notes are on the crystal's structure and ground state.", "The gap of a halide in r²SCAN is typically 25 to 35% too narrow, by our tests."], "caution": "Some of these results are doubtful; see the notes after them.", "values": {"has_imaginary_modes": true, "most_imaginary_frequency_cm-1": -17, "most_imaginary_at": "M", "highest_frequency_cm-1": 787, "optical_frequencies_at_gamma_cm-1": [54, 54, 58, 61, 63, 63, 64, 73, 76, 76, 77, 78, 82, 82, 89, 92, 92, 103, 103, 105, 105, 105, 115, 115, 118, 118, 122, 123, 135, 152, 152, 184, 184, 256, 258, 259, 259, 270, 278, 392, 393, 394, 397, 397, 400, 472, 472, 474, 474, 479, 479, 481, 481, 484, 503, 653, 654, 714, 714, 718, 718, 763, 763], "highest_longitudinal_frequency_at_gamma_cm-1": 783, "frequencies_at_zone_boundary_cm-1": {"M": [-17, -17, 42, 42, 58, 58, 59, 59, 69, 69, 71, 71, 76, 76, 83, 83, 87, 87, 93, 93, 102, 102, 104, 104, 113, 113, 126, 126, 127, 127, 127, 127, 153, 153, 199, 199, 257, 257, 260, 260, 274, 274, 393, 393, 394, 394, 397, 397, 472, 472, 479, 479, 480, 480, 481, 481, 497, 497, 654, 654, 715, 715, 718, 718, 787, 787], "A": [18, 18, 57, 57, 60, 60, 65, 65, 70, 70, 80, 80, 81, 81, 84, 84, 85, 85, 85, 85, 107, 107, 111, 111, 113, 113, 119, 119, 125, 125, 152, 152, 165, 165, 185, 185, 257, 257, 259, 259, 277, 277, 389, 389, 393, 393, 402, 402, 470, 470, 476, 476, 489, 489, 490, 490, 493, 493, 653, 653, 707, 707, 747, 747, 759, 759], "X": [37, 37, 43, 43, 47, 47, 64, 64, 70, 70, 72, 72, 80, 80, 80, 80, 83, 83, 91, 91, 99, 99, 102, 102, 109, 109, 123, 123, 124, 124, 129, 129, 167, 167, 192, 192, 257, 257, 259, 259, 274, 274, 394, 394, 395, 395, 397, 397, 471, 471, 478, 478, 478, 478, 481, 481, 495, 495, 654, 654, 718, 718, 736, 736, 771, 771], "R": [37, 37, 55, 55, 57, 57, 64, 64, 69, 69, 77, 77, 78, 78, 86, 86, 94, 94, 96, 96, 100, 100, 105, 105, 108, 108, 114, 114, 128, 128, 166, 166, 167, 167, 174, 174, 257, 257, 258, 258, 277, 277, 390, 390, 395, 395, 402, 402, 470, 470, 472, 472, 483, 483, 491, 491, 498, 498, 653, 653, 717, 717, 747, 747, 751, 751], "Z": [51, 51, 55, 56, 56, 58, 58, 62, 65, 70, 70, 70, 75, 80, 82, 82, 89, 91, 91, 97, 99, 99, 104, 108, 108, 113, 119, 119, 131, 135, 152, 152, 159, 179, 179, 184, 257, 258, 258, 258, 273, 281, 388, 393, 393, 400, 401, 401, 471, 471, 472, 472, 483, 489, 489, 491, 491, 498, 652, 654, 707, 707, 729, 748, 748, 787]}, "dispersion_cm-1": {"(ζ, 0, 0)": {"ζ = 0": [0, 0, 0, 54, 57, 58, 61, 63, 64, 67, 73, 76, 76, 77, 78, 82, 84, 89, 92, 92, 103, 104, 105, 105, 105, 115, 118, 118, 122, 123, 128, 135, 152, 180, 184, 202, 256, 258, 259, 259, 270, 278, 392, 393, 394, 397, 397, 400, 472, 473, 474, 479, 479, 481, 481, 481, 484, 503, 653, 654, 714, 718, 718, 757, 763, 778], "ζ = 1/4*": [24, 25, 31, 43, 51, 56, 61, 62, 70, 71, 72, 75, 78, 79, 79, 82, 82, 91, 92, 92, 93, 103, 104, 105, 106, 112, 121, 121, 123, 124, 127, 133, 157, 176, 186, 199, 256, 257, 259, 259, 271, 277, 392, 393, 394, 397, 397, 398, 471, 471, 476, 479, 479, 480, 481, 481, 488, 500, 653, 654, 718, 718, 721, 751, 765, 776], "ζ = 1/2": [37, 37, 43, 43, 47, 47, 64, 64, 70, 70, 72, 72, 80, 80, 80, 80, 83, 83, 91, 91, 99, 99, 102, 102, 109, 109, 123, 123, 124, 124, 129, 129, 167, 167, 192, 192, 257, 257, 259, 259, 274, 274, 394, 394, 395, 395, 397, 397, 471, 471, 478, 478, 478, 478, 481, 481, 495, 495, 654, 654, 718, 718, 736, 736, 771, 771]}, "(ζ, ζ, 0)": {"ζ = 0": [0, 0, 0, 54, 57, 58, 61, 63, 64, 67, 73, 76, 76, 77, 78, 82, 84, 89, 92, 92, 103, 104, 105, 105, 105, 115, 118, 118, 122, 123, 128, 135, 152, 180, 184, 202, 256, 258, 259, 259, 270, 278, 392, 393, 394, 397, 397, 400, 472, 473, 474, 479, 479, 481, 481, 481, 484, 503, 653, 654, 714, 718, 718, 757, 763, 778], "ζ = 1/4*": [10, 29, 34, 43, 51, 60, 62, 67, 67, 68, 70, 75, 75, 76, 80, 81, 84, 91, 93, 94, 96, 100, 102, 105, 112, 116, 117, 123, 124, 125, 129, 132, 153, 171, 189, 200, 256, 257, 259, 259, 272, 276, 393, 393, 394, 397, 397, 397, 471, 472, 477, 478, 479, 480, 481, 481, 491, 500, 654, 654, 715, 718, 718, 739, 774, 782], "ζ = 1/2": [-17, -17, 42, 42, 58, 58, 59, 59, 69, 69, 71, 71, 76, 76, 83, 83, 87, 87, 93, 93, 102, 102, 104, 104, 113, 113, 126, 126, 127, 127, 127, 127, 153, 153, 199, 199, 257, 257, 260, 260, 274, 274, 393, 393, 394, 394, 397, 397, 472, 472, 479, 479, 480, 480, 481, 481, 497, 497, 654, 654, 715, 715, 718, 718, 787, 787]}, "(0, 0, ζ)": {"ζ = 0": [0, 0, 0, 54, 54, 58, 61, 63, 63, 64, 76, 76, 77, 78, 78, 82, 82, 89, 92, 92, 103, 103, 105, 105, 105, 115, 115, 118, 118, 123, 124, 152, 152, 184, 184, 198, 256, 258, 259, 259, 270, 278, 392, 393, 394, 397, 397, 400, 472, 472, 474, 474, 479, 479, 481, 484, 489, 503, 653, 654, 714, 714, 718, 763, 763, 783], "ζ = 1/4*": [32, 32, 55, 58, 58, 58, 58, 59, 61, 63, 75, 76, 76, 80, 81, 81, 84, 89, 89, 93, 100, 100, 103, 109, 110, 110, 116, 116, 130, 130, 143, 152, 152, 181, 181, 191, 256, 258, 259, 259, 271, 280, 389, 393, 394, 399, 399, 400, 471, 471, 473, 473, 484, 485, 485, 485, 489, 501, 653, 654, 711, 711, 724, 755, 755, 785], "ζ = 1/2": [51, 51, 55, 56, 56, 58, 58, 62, 65, 70, 70, 70, 75, 80, 82, 82, 89, 91, 91, 97, 99, 99, 104, 108, 108, 113, 119, 119, 131, 135, 152, 152, 159, 179, 179, 184, 257, 258, 258, 258, 273, 281, 388, 393, 393, 400, 401, 401, 471, 471, 472, 472, 483, 489, 489, 491, 491, 498, 652, 654, 707, 707, 729, 748, 748, 787]}}, "density_of_states": {"bin_width_cm-1": 40, "percent_of_modes": [3, 18, 21, 8, 5, 0, 9, 0, 0, 8, 1, 7, 8, 0, 0, 0, 3, 3, 4, 2], "percent_imaginary": 0.1}, "mean_frequency_cm-1": null, "zero_point_energy_meV_per_atom": null, "vibrational_entropy_J_per_K_mol_atoms": null, "isochoric_heat_capacity_J_per_K_mol_atoms": null}, "structure": {"cell": {"a": 7.882, "c": 5.816}, "sites": [["Rb", "2a", 0, 0, 0], ["Rb", "4h", 0.1926, 0.6926, 0.5], ["Si", "2d", 0, 0.5, 0], ["F", "2b", 0, 0, 0.5], ["F", "4g", 0.1519, 0.6519, 0], ["F", "8k", 0.3929, 0.8929, 0.2076]], "relaxed_in": "r²SCAN", "starting_structure": "a measured one from the Crystallography Open Database"}, "ground_state": {"method": "r²SCAN", "program": "our DFT code", "energy_above_hull_meV_per_atom": 0, "magnetic_order": "none"}, "notes_on_the_results": {"notes": ["There are imaginary modes at 1 of the 6 wavevectors that were calculated. The lowest calculated mode is 17i cm⁻¹ at M. It has 59% of its kinetic energy on Rb and 41% on F, and moves the atoms mostly perpendicular to c. So the crystal would probably distort at 0 K, unless zero-point motion prevents it. Heat can make such a structure stable, which harmonic phonons can't show.", "The sums over the modes don't count as values, since they need every mode to be real. With every imaginary mode, which is 0.1% of all, taken as a real one of the same size, the sums over the zone give a mean frequency of 273 cm⁻¹, a zero-point energy of 50.7 meV per atom, and at 298 K an entropy of 30.3 and a heat capacity of 20.7 J/(K·mol of atoms). The lowest gap in the spectrum runs from 202 to 256 cm⁻¹."]}, "run_times": {"this_property": ["Our DFT code, r²SCAN single point, 15 runs (22 atoms, 32 k-points): 16 to 22 s each on 4 vCPUs (AMD EPYC), summing to 5.2 min.", "Our DFT code, r²SCAN single point, 38 runs (44 atoms, 16 k-points): 13 to 24 s each on 16 vCPUs (AMD EPYC), summing to 11 min.", "Our DFT code, r²SCAN DFPT permittivity and Born charges with their ground state (22 atoms, 24 k-points, further k-points of its own for the field's response): 16 s on 16 vCPUs (AMD EPYC).", "phonopy, phonon spectrum and thermal properties from given force constants (22 atoms): 4 s on 4 vCPUs (AMD EPYC).", "phonopy, phonon density of states from given force constants (22 atoms): 3 s on 4 vCPUs (AMD EPYC).", "phonopy, phonon dispersion from given force constants (22 atoms): 2 s on 4 vCPUs (AMD EPYC).", "Together these used 3.4 vCPU-hours."]}}